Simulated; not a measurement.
{"formula": "SrCu(OH)4·H2O", "space_group": "P2/c", "property": "band gap and magnetic moments under pressure", "method": {"name": "r²SCAN, from cells of slightly less and more volume with the shape and atoms relaxed, at 0 K", "program": "dft", "known_error": "In our tests of r²SCAN on nine mostly stiff crystals without moments, the gap's dE/d ln V was on average 1.0 eV from the measured one and its dE/dP 7 meV per GPa, though a soft crystal's error per GPa can be many times that, and those tests say nothing of a magnet's slopes."}, "notes": ["The remaining notes are on the crystal's structure and ground state.", "r²SCAN can choose the wrong magnetic order, or give one to a crystal that really has none."], "caution": "Some of these results are doubtful; see the notes after them.", "values": {"gap_slope_with_pressure_meV_per_GPa": -0.4, "gap_slope_with_log_volume_eV": 0.02, "least_direct_gap_slope_with_log_volume_eV": 0.02, "log_moment_slope_with_log_volume": 0.09, "hydrostatic_bulk_modulus_GPa": 41.0}, "structure": {"cell": {"a": 5.37, "b": 6.215, "c": 7.922, "beta": 107.97}, "sites": [["Sr", "2e", 0, 0.4514, 0.25], ["Cu", "2a", 0, 0, 0], ["O", "2f", 0.5, 0.6148, 0.25], ["O", "4g", 0.154, 0.2791, 0.0031], ["O", "4g", 0.2818, 0.1539, 0.4445], ["H", "4g", 0.3418, 0.2678, 0.0313], ["H", "4g", 0.3703, 0.0477, 0.3952], ["H", "4g", 0.4329, 0.2905, 0.646]], "relaxed_in": "r²SCAN", "starting_structure": "a calculated one from the Materials Project"}, "ground_state": {"method": "r²SCAN", "program": "dft", "energy_above_hull_meV_per_atom": 8, "band_gap_eV": 1.93, "magnetic_order": "antiferromagnetic"}, "notes_on_the_results": {"notes": ["With 2% less and more volume (steps of 0.02 in ln V), and the shape and atoms relaxed, in the same magnetic order, the pressure changes by +0.87 and −0.77 GPa, which is a bulk modulus of 41.0 GPa. Each 1% of volume changes a by 0.47%, b by 0.16% and c by 0.34%, and the angles too.", "The r²SCAN gap changes by 0 meV when squeezed and by 0 meV when stretched, so dE/d ln V is 0.02 eV and dE/dP is −0.4 meV per GPa.", "The gap stays direct, so the least direct gap has nearly the same slope.", "The integral of the spin density's size, which is 0.09 μB per atom, changes by −0.18% when squeezed and by +0.17% when stretched, so d ln m/d ln V is 0.09.", "A slope of under 1 eV in the volume is within the method's error, so even its sign is unsure.", "The remaining notes are on the crystal's structure and ground state.", "Without a U, the gap in r²SCAN of a compound with moments on an open d shell can be several times too narrow."]}, "run_times": {"this_property": ["r²SCAN relaxation in a fixed cell, 9 runs (52 atoms, 72 k-points, spin-polarised): from 32 s (3 steps) to 61 s (5 steps) on 16 vCPUs (AMD EPYC), summing to 6.8 min.", "r²SCAN single point with band energies, 3 runs (52 atoms, 72 k-points, bands at 43 k-points, spin-polarised): 35 to 54 s each on 16 vCPUs (AMD EPYC), summing to 2.4 min.", "Together these used 2.4 vCPU-hours."]}}